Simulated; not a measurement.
{"material": "amorphous AlNbO₄ on 4H-SiC", "family": "amorphous insulators on GaN and silicon carbide", "design": {"channel": "4H-SiC", "host": "Nb", "guest": "Al", "share": 0.5, "nitrogen": 0}, "what": "one periodic stack of amorphous AlNbO₄ and 4H-SiC(0001), with two interfaces", "formula": "Al17Nb17C120H24O80Si120", "method": "Quenched from the melt with the learned potential PET-MAD, and partly relaxed in r²SCAN with the channel's inner planes held. The barriers use this stack's line-up, HSE06 edges for the channel, and dielectric-dependent PBE0 edges for the vibrating glass. The channel is two mirrored halves, whose backs are capped with hydrogen and face each other across a gap.", "check_against_measurements": {"summary": "Barriers for holes were compared with 18 photoemission values from three groups, mostly of simple oxides on GaN. A change of insulator within one group's values was 0.63 eV off, against 1.03 eV for predicting no change, but among the metal oxides alone it was hardly better than predicting no change. Barriers for electrons failed the same check (1.6 eV off, no better than no change), and oxynitrides, the interface's own dipole and the other properties are unchecked.", "properties": {"barrier for holes": {"bar": "missed, with an error in a change of 0.63 eV, where 0.5 was allowed and predicting no change gives 1.03", "least_change_taken_as_resolved": "0.65 eV"}}, "failed": {"barrier for electrons": "an error in a change of 1.63 eV, against a bar of 0.50 and 1.60 for predicting no change"}}, "known_limit": "Against 12 measured cases on GaN and SiC, ten of this method's conduction edges were within about 0.8 eV, as often high as low. MgO's was about 3 eV too low, and that of an oxide of Al and Ti 1.5 eV too high. So a change in the barrier for electrons between insulators was no better than predicting none.", "caveats": ["By our own rule, a cell is partly crystallised if its cations' strongest Bragg peak is over half a perfect crystal's. Glassy ones have 0.15 to 0.4 of it, and some lie between.", "The hybrid's gaps of these glasses can miss those of real films by about 2 eV either way. Silica's is 9.9 eV against a measured 8.9 (Afanas'ev and Stesmans, 2000), and MgO's barriers on GaN are 2.3 eV for holes and 0.1 for electrons, against a measured 1.2 and 2.8 (Supardan and colleagues, 2019)."], "against_photoemission": "This very pair wasn't compared. In the check's Al₂O₃ on 4H-SiC, the insulator's conduction edge over the channel's valence edge is 0.82 eV below one group's measured value, and the barrier for holes is 0.71 eV above one group's measured value. In the check's Al₂Hf₂O₇ on 4H-SiC, the insulator's conduction edge over the channel's valence edge is 0.24 eV below one group's measured value, and the barrier for holes is 1.01 eV above one group's measured value. This design may miss by another amount.", "quench_ps": 13.8, "partly_crystallised": false, "strongest_bragg_peak_of_the_cations": 0.338, "barriers_ev": {"electrons": 0.334, "holes": 2.398}, "r2scan_gap_at_one_k_point_ev": 2.093, "largest_force_left_ev_angstrom": 0.182, "structure_from_learned_potential": {"lattice_angstrom": [[9.228, 5.328, 0.0], [-9.228, 5.328, 0.0], [0.0, 0.0, 46.209]], "sites_fractional": [["Si", 0.0018, 0.5052, 0.5927], ["Si", 0.1667, 0.8377, 0.5922], ["Si", 0.0025, 0.007, 0.5925], ["Si", 0.1687, 0.3382, 0.5908], ["Si", 0.3324, 0.6708, 0.5938], ["Si", 0.3352, 0.1688, 0.5918], ["Si", 0.4973, 0.4981, 0.5947], ["Si", 0.6687, 0.8399, 0.5947], ["Si", 0.5046, 0.0024, 0.5949], ["Si", 0.6689, 0.3404, 0.5938], ["Si", 0.8336, 0.669, 0.5936], ["Si", 0.8361, 0.1703, 0.5928], ["C", 0.1676, 0.6712, 0.5792], ["C", 0.337, 0.0023, 0.5799], ["C", 0.1695, 0.1707, 0.5783], ["C", 0.3361, 0.5054, 0.5798], ["C", 0.5005, 0.8354, 0.5803], ["C", 0.5005, 0.3358, 0.5792], ["C", 0.6647, 0.6683, 0.5814], ["C", 0.8348, 0.0035, 0.5793], ["C", 0.6685, 0.1708, 0.5806], ["C", 0.8357, 0.5043, 0.5792], ["C", 0.9993, 0.8371, 0.5797], ["C", 0.0005, 0.3371, 0.579], ["Si", 0.1669, 0.6675, 0.5385], ["Si", 0.3345, 0.0003, 0.5388], ["Si", 0.1671, 0.1672, 0.538], ["Si", 0.3345, 0.5014, 0.5387], ["Si", 0.5, 0.8336, 0.5392], ["Si", 0.5001, 0.334, 0.5386], ["Si", 0.6658, 0.6668, 0.5395], ["Si", 0.8333, 0.0003, 0.5386], ["Si", 0.6668, 0.1672, 0.5392], ["Si", 0.8337, 0.5007, 0.5387], ["Si", 0.9994, 0.8336, 0.5387], ["Si", 0.9994, 0.3337, 0.5383], ["C", 0.1667, 0.5, 0.5251], ["C", 0.3333, 0.8333, 0.5251], ["C", 0.1667, 1.0, 0.5251], ["C", 0.3333, 0.3333, 0.5251], ["C", 0.5, 0.6667, 0.5251], ["C", 0.5, 0.1667, 0.5251], ["C", 0.6667, 0.5, 0.5251], ["C", 0.8333, 0.8333, 0.5251], ["C", 0.6667, 1.0, 0.5251], ["C", 0.8333, 0.3333, 0.5251], ["C", 0.0, 0.6667, 0.5251], ["C", 0.0, 0.1667, 0.5251], ["Si", 0.1667, 0.5, 0.4841], ["Si", 0.3333, 0.8333, 0.4841], ["Si", 0.1667, 1.0, 0.4841], ["Si", 0.3333, 0.3333, 0.4841], ["Si", 0.5, 0.6667, 0.4841], ["Si", 0.5, 0.1667, 0.4841], ["Si", 0.6667, 0.5, 0.4841], ["Si", 0.8333, 0.8333, 0.4841], ["Si", 0.6667, 1.0, 0.4841], ["Si", 0.8333, 0.3333, 0.4841], ["Si", 0.0, 0.6667, 0.4841], ["Si", 0.0, 0.1667, 0.4841], ["C", 0.1667, 0.6667, 0.4704], ["C", 0.3333, 0.0, 0.4704], ["C", 0.1667, 0.1667, 0.4704], ["C", 0.3333, 0.5, 0.4704], ["C", 0.5, 0.8333, 0.4704], ["C", 0.5, 0.3333, 0.4704], ["C", 0.6667, 0.6667, 0.4704], ["C", 0.8333, 0.0, 0.4704], ["C", 0.6667, 0.1667, 0.4704], ["C", 0.8333, 0.5, 0.4704], ["C", 0.0, 0.8333, 0.4704], ["C", 0.0, 0.3333, 0.4704], ["Si", 0.1667, 0.6667, 0.4296], ["Si", 0.3333, 0.0, 0.4296], ["Si", 0.1667, 0.1667, 0.4296], ["Si", 0.3333, 0.5, 0.4296], ["Si", 0.5, 0.8333, 0.4296], ["Si", 0.5, 0.3333, 0.4296], ["Si", 0.6667, 0.6667, 0.4296], ["Si", 0.8333, 0.0, 0.4296], ["Si", 0.6667, 0.1667, 0.4296], ["Si", 0.8333, 0.5, 0.4296], ["Si", 0.0, 0.8333, 0.4296], ["Si", 0.0, 0.3333, 0.4296], ["C", 1.0, 0.5, 0.4161], ["C", 0.1667, 0.8333, 0.4161], ["C", 0.0, 0.0, 0.4161], ["C", 0.1667, 0.3333, 0.4161], ["C", 0.3333, 0.6667, 0.4161], ["C", 0.3333, 0.1667, 0.4161], ["C", 0.5, 0.5, 0.4161], ["C", 0.6667, 0.8333, 0.4161], ["C", 0.5, 1.0, 0.4161], ["C", 0.6667, 0.3333, 0.4161], ["C", 0.8333, 0.6667, 0.4161], ["C", 0.8333, 0.1667, 0.4161], ["Si", 1.0, 0.5, 0.3751], ["Si", 0.1667, 0.8333, 0.3751], ["Si", 0.0, 0.0, 0.3751], ["Si", 0.1667, 0.3333, 0.3751], ["Si", 0.3333, 0.6667, 0.3751], ["Si", 0.3333, 0.1667, 0.3751], ["Si", 0.5, 0.5, 0.3751], ["Si", 0.6667, 0.8333, 0.3751], ["Si", 0.5, 1.0, 0.3751], ["Si", 0.6667, 0.3333, 0.3751], ["Si", 0.8333, 0.6667, 0.3751], ["Si", 0.8333, 0.1667, 0.3751], ["C", 0.1667, 0.6667, 0.3614], ["C", 0.3333, 0.0, 0.3614], ["C", 0.1667, 0.1667, 0.3614], ["C", 0.3333, 0.5, 0.3614], ["C", 0.5, 0.8333, 0.3614], ["C", 0.5, 0.3333, 0.3614], ["C", 0.6667, 0.6667, 0.3614], ["C", 0.8333, 0.0, 0.3614], ["C", 0.6667, 0.1667, 0.3614], ["C", 0.8333, 0.5, 0.3614], ["C", 0.0, 0.8333, 0.3614], ["C", 0.0, 0.3333, 0.3614], ["H", 0.1667, 0.6667, 0.3383], ["H", 0.3333, 0.0, 0.3383], ["H", 0.1667, 0.1667, 0.3383], ["H", 0.3333, 0.5, 0.3383], ["H", 0.5, 0.8333, 0.3383], ["H", 0.5, 0.3333, 0.3383], ["H", 0.6667, 0.6667, 0.3383], ["H", 0.8333, 0.0, 0.3383], ["H", 0.6667, 0.1667, 0.3383], ["H", 0.8333, 0.5, 0.3383], ["H", 0.0, 0.8333, 0.3383], ["H", 0.0, 0.3333, 0.3383], ["Si", 0.9974, 0.5028, 0.0064], ["Si", 0.1645, 0.8424, 0.9983], ["Si", 0.9932, 0.0093, 0.9968], ["Si", 0.1685, 0.3399, 1.0], ["Si", 0.338, 0.67, 0.0002], ["Si", 0.3334, 0.1681, 0.9999], ["Si", 0.4968, 0.5007, 0.0011], ["Si", 0.6644, 0.8406, 0.0003], ["Si", 0.4957, 0.9985, 0.0019], ["Si", 0.6566, 0.3308, 0.998], ["Si", 0.8273, 0.6739, 0.9972], ["Si", 0.8256, 0.1666, 0.9998], ["C", 0.1663, 0.6711, 0.0118], ["C", 0.3299, 0.0014, 0.0147], ["C", 0.1647, 0.1698, 0.0121], ["C", 0.3317, 0.503, 0.0148], ["C", 0.498, 0.8347, 0.0153], ["C", 0.4971, 0.3349, 0.0144], ["C", 0.664, 0.6706, 0.0132], ["C", 0.8307, 0.0044, 0.0141], ["C", 0.6627, 0.1692, 0.0136], ["C", 0.829, 0.5032, 0.0111], ["C", 0.9954, 0.8385, 0.0112], ["C", 0.9972, 0.3346, 0.0131], ["Si", 0.1675, 0.6683, 0.0545], ["Si", 0.3326, 0.0005, 0.0547], ["Si", 0.1663, 0.1668, 0.0536], ["Si", 0.3336, 0.5004, 0.0549], ["Si", 0.5002, 0.8334, 0.0551], ["Si", 0.4992, 0.3329, 0.0545], ["Si", 0.6667, 0.6679, 0.0541], ["Si", 0.8329, 0.0004, 0.0543], ["Si", 0.6655, 0.1668, 0.0543], ["Si", 0.8317, 0.5007, 0.0542], ["Si", 0.9989, 0.8352, 0.0531], ["Si", 0.9996, 0.3328, 0.0549], ["C", 0.1667, 0.5, 0.068], ["C", 0.3333, 0.8333, 0.068], ["C", 0.1667, 1.0, 0.068], ["C", 0.3333, 0.3333, 0.068], ["C", 0.5, 0.6667, 0.068], ["C", 0.5, 0.1667, 0.068], ["C", 0.6667, 0.5, 0.068], ["C", 0.8333, 0.8333, 0.068], ["C", 0.6667, 1.0, 0.068], ["C", 0.8333, 0.3333, 0.068], ["C", 0.0, 0.6667, 0.068], ["C", 0.0, 0.1667, 0.068], ["Si", 0.1667, 0.5, 0.109], ["Si", 0.3333, 0.8333, 0.109], ["Si", 0.1667, 1.0, 0.109], ["Si", 0.3333, 0.3333, 0.109], ["Si", 0.5, 0.6667, 0.109], ["Si", 0.5, 0.1667, 0.109], ["Si", 0.6667, 0.5, 0.109], ["Si", 0.8333, 0.8333, 0.109], ["Si", 0.6667, 1.0, 0.109], ["Si", 0.8333, 0.3333, 0.109], ["Si", 0.0, 0.6667, 0.109], ["Si", 0.0, 0.1667, 0.109], ["C", 0.1667, 0.6667, 0.1226], ["C", 0.3333, 0.0, 0.1226], ["C", 0.1667, 0.1667, 0.1226], ["C", 0.3333, 0.5, 0.1226], ["C", 0.5, 0.8333, 0.1226], ["C", 0.5, 0.3333, 0.1226], ["C", 0.6667, 0.6667, 0.1226], ["C", 0.8333, 0.0, 0.1226], ["C", 0.6667, 0.1667, 0.1226], ["C", 0.8333, 0.5, 0.1226], ["C", 0.0, 0.8333, 0.1226], ["C", 0.0, 0.3333, 0.1226], ["Si", 0.1667, 0.6667, 0.1635], ["Si", 0.3333, 0.0, 0.1635], ["Si", 0.1667, 0.1667, 0.1635], ["Si", 0.3333, 0.5, 0.1635], ["Si", 0.5, 0.8333, 0.1635], ["Si", 0.5, 0.3333, 0.1635], ["Si", 0.6667, 0.6667, 0.1635], ["Si", 0.8333, 0.0, 0.1635], ["Si", 0.6667, 0.1667, 0.1635], ["Si", 0.8333, 0.5, 0.1635], ["Si", 0.0, 0.8333, 0.1635], ["Si", 0.0, 0.3333, 0.1635], ["C", 1.0, 0.5, 0.177], ["C", 0.1667, 0.8333, 0.177], ["C", 0.0, 0.0, 0.177], ["C", 0.1667, 0.3333, 0.177], ["C", 0.3333, 0.6667, 0.177], ["C", 0.3333, 0.1667, 0.177], ["C", 0.5, 0.5, 0.177], ["C", 0.6667, 0.8333, 0.177], ["C", 0.5, 1.0, 0.177], ["C", 0.6667, 0.3333, 0.177], ["C", 0.8333, 0.6667, 0.177], ["C", 0.8333, 0.1667, 0.177], ["Si", 1.0, 0.5, 0.218], ["Si", 0.1667, 0.8333, 0.218], ["Si", 0.0, 0.0, 0.218], ["Si", 0.1667, 0.3333, 0.218], ["Si", 0.3333, 0.6667, 0.218], ["Si", 0.3333, 0.1667, 0.218], ["Si", 0.5, 0.5, 0.218], ["Si", 0.6667, 0.8333, 0.218], ["Si", 0.5, 1.0, 0.218], ["Si", 0.6667, 0.3333, 0.218], ["Si", 0.8333, 0.6667, 0.218], ["Si", 0.8333, 0.1667, 0.218], ["C", 0.1667, 0.6667, 0.2316], ["C", 0.3333, 0.0, 0.2316], ["C", 0.1667, 0.1667, 0.2316], ["C", 0.3333, 0.5, 0.2316], ["C", 0.5, 0.8333, 0.2316], ["C", 0.5, 0.3333, 0.2316], ["C", 0.6667, 0.6667, 0.2316], ["C", 0.8333, 0.0, 0.2316], ["C", 0.6667, 0.1667, 0.2316], ["C", 0.8333, 0.5, 0.2316], ["C", 0.0, 0.8333, 0.2316], ["C", 0.0, 0.3333, 0.2316], ["H", 0.1667, 0.6667, 0.2548], ["H", 0.3333, 0.0, 0.2548], ["H", 0.1667, 0.1667, 0.2548], ["H", 0.3333, 0.5, 0.2548], ["H", 0.5, 0.8333, 0.2548], ["H", 0.5, 0.3333, 0.2548], ["H", 0.6667, 0.6667, 0.2548], ["H", 0.8333, 0.0, 0.2548], ["H", 0.6667, 0.1667, 0.2548], ["H", 0.8333, 0.5, 0.2548], ["H", 0.0, 0.8333, 0.2548], ["H", 0.0, 0.3333, 0.2548], ["O", 0.5186, 0.671, 0.9234], ["Al", 0.6375, 0.2903, 0.6945], ["Nb", 0.9038, 0.6224, 0.8655], ["O", 0.18, 0.3669, 0.9652], ["Nb", 0.2522, 0.6892, 0.8864], ["O", 0.9924, 0.7143, 0.729], ["Al", 0.0728, 0.4635, 0.83], ["O", 0.1929, 0.1989, 0.669], ["O", 0.5143, 0.3348, 0.6759], ["O", 0.1013, 0.9983, 0.7278], ["O", 0.2053, 0.5578, 0.8565], ["O", 0.0083, 0.8933, 0.6798], ["O", 0.5052, 0.6524, 0.7304], ["Al", 0.9486, 0.8346, 0.7486], ["O", 0.2501, 0.8122, 0.7351], ["O", 0.8604, 0.3039, 0.7496], ["O", 0.6717, 0.3634, 0.628], ["O", 0.1693, 0.1644, 0.8337], ["Al", 0.4961, 0.3051, 0.939], ["O", 0.1791, 0.8614, 0.9638], ["O", 0.9224, 0.2879, 0.8424], ["Nb", 0.3144, 0.9231, 0.7717], ["O", 0.3609, 0.0991, 0.7544], ["Al", 0.499, 0.8318, 0.9436], ["O", 0.095, 0.718, 0.8847], ["O", 0.6184, 0.4583, 0.7832], ["O", 0.0001, 0.1728, 0.7247], ["O", 0.808, 0.6792, 0.8901], ["O", 0.6279, 0.3052, 0.732], ["Nb", 0.3307, 0.4808, 0.9375], ["O", 0.6559, 0.1476, 0.6801], ["O", 0.6667, 0.6425, 0.6812], ["Al", 0.6749, 0.6259, 0.8005], ["O", 0.1619, 0.7141, 0.7855], ["O", 0.5603, 0.6911, 0.8052], ["O", 0.3053, 0.5434, 0.683], ["O", 0.1638, 0.8536, 0.6276], ["O", 0.3512, 0.3391, 0.9216], ["O", 0.2804, 0.9863, 0.6832], ["Al", 0.0872, 0.6373, 0.7497], ["O", 0.0216, 0.031, 0.6276], ["O", 0.8746, 0.0519, 0.676], ["Al", 0.1143, 0.2329, 0.8056], ["O", 0.091, 0.8942, 0.7788], ["O", 0.4193, 0.8475, 0.8682], ["O", 0.6258, 0.9815, 0.919], ["O", 0.9041, 0.1928, 0.9051], ["O", 0.8224, 0.1677, 0.965], ["O", 0.0362, 0.3694, 0.6737], ["Nb", 0.6603, 0.001, 0.6588], ["O", 0.8491, 0.1699, 0.6289], ["Nb", 0.0212, 0.212, 0.6545], ["Nb", 0.1644, 0.9896, 0.6544], ["Nb", 0.0131, 0.284, 0.7557], ["O", 0.6843, 0.9924, 0.8257], ["Nb", 0.3224, 0.5105, 0.7211], ["O", 0.354, 0.8514, 0.9211], ["O", 0.4838, 0.4725, 0.6306], ["O", 0.3121, 0.6669, 0.6292], ["O", 0.6378, 0.3275, 0.9639], ["O", 0.9116, 0.541, 0.7722], ["O", 0.6754, 0.8665, 0.6293], ["O", 0.4868, 0.4897, 0.966], ["Al", 0.7957, 0.1654, 0.815], ["O", 0.7899, 0.46, 0.6822], ["O", 0.4573, 0.1312, 0.9209], ["O", 0.6611, 0.1622, 0.8739], ["Nb", 0.7003, 0.6637, 0.9269], ["Al", 0.2443, 0.164, 0.7441], ["O", 0.3354, 0.0488, 0.8715], ["Nb", 0.7, 0.5213, 0.6575], ["Al", 0.8497, 0.274, 0.878], ["Nb", 0.1611, 0.5718, 0.658], ["O", 0.9266, 0.1578, 0.791], ["O", 0.1755, 0.2219, 0.7716], ["Al", 0.9607, 0.0047, 0.7052], ["O", 0.4792, 0.9736, 0.967], ["O", 0.2274, 0.544, 0.9137], ["Al", 0.376, 0.3113, 0.6524], ["O", 0.0181, 0.5181, 0.628], ["O", 0.7048, 0.2445, 0.7972], ["O", 0.1341, 0.4066, 0.8009], ["O", 0.3281, 0.1636, 0.6277], ["O", 0.14, 0.6944, 0.6814], ["O", 0.8075, 0.6768, 0.962], ["O", 0.594, 0.8622, 0.6869], ["Nb", 0.834, 0.0472, 0.9335], ["O", 0.8271, 0.661, 0.6289], ["O", 0.8199, 0.8595, 0.7255], ["Nb", 0.9827, 0.714, 0.8015], ["Nb", 0.2221, 0.0221, 0.8401], ["O", 0.4671, 0.894, 0.7814], ["Al", 0.144, 0.84, 0.7062], ["Nb", 0.4997, 0.0238, 0.8917], ["O", 0.8613, 0.4467, 0.8805], ["Nb", 0.7154, 0.3687, 0.768], ["O", 0.5223, 0.0024, 0.6302], ["O", 0.3612, 0.6742, 0.9653], ["O", 0.1511, 0.5021, 0.7412], ["O", 0.8325, 0.7406, 0.7792], ["O", 0.3487, 0.1579, 0.9648], ["O", 0.6238, 0.4712, 0.9197], ["Al", 0.6527, 0.7567, 0.7065], ["O", 0.9734, 0.0307, 0.9625], ["O", 0.0491, 0.8378, 0.8388], ["O", 0.6594, 0.8578, 0.9652], ["O", 0.8132, 0.8796, 0.9175], ["Al", 0.3418, 0.99, 0.9468], ["O", 0.7949, 0.6268, 0.8289], ["O", 0.313, 0.335, 0.7242], ["Al", 0.563, 0.8503, 0.8063], ["O", 0.1662, 0.3428, 0.6261], ["O", 0.9955, 0.5745, 0.829], ["O", 0.3326, 0.0143, 0.8114]]}, "structure_after_r2scan": {"lattice_angstrom": [[9.228, 5.328, 0.0], [-9.228, 5.328, 0.0], [0.0, 0.0, 46.209]], "sites_fractional": [["Si", 0.0023, 0.5018, 0.5925], ["Si", 0.1666, 0.8352, 0.5923], ["Si", 0.0024, 0.004, 0.5921], ["Si", 0.1691, 0.3355, 0.5915], ["Si", 0.3343, 0.6668, 0.593], ["Si", 0.3348, 0.1667, 0.5923], ["Si", 0.4982, 0.4953, 0.5942], ["Si", 0.6687, 0.8363, 0.5943], ["Si", 0.5033, 0.9981, 0.5947], ["Si", 0.6682, 0.3359, 0.5933], ["Si", 0.8337, 0.6656, 0.5934], ["Si", 0.835, 0.1663, 0.5926], ["C", 0.1684, 0.669, 0.5795], ["C", 0.3366, 0.0004, 0.5802], ["C", 0.1696, 0.1689, 0.5786], ["C", 0.3359, 0.5013, 0.5796], ["C", 0.5007, 0.8325, 0.5799], ["C", 0.5003, 0.3326, 0.5792], ["C", 0.6654, 0.6658, 0.5812], ["C", 0.8346, 0.0005, 0.5791], ["C", 0.6679, 0.167, 0.5806], ["C", 0.836, 0.5011, 0.5793], ["C", 0.9992, 0.8342, 0.5797], ["C", 0.0006, 0.3338, 0.5793], ["Si", 0.1669, 0.6672, 0.5386], ["Si", 0.3345, 0.0001, 0.5389], ["Si", 0.1673, 0.1672, 0.5382], ["Si", 0.3344, 0.5004, 0.5386], ["Si", 0.5, 0.8331, 0.539], ["Si", 0.4998, 0.3332, 0.5386], ["Si", 0.6658, 0.6663, 0.5394], ["Si", 0.8333, 0.9998, 0.5385], ["Si", 0.6667, 0.1665, 0.5391], ["Si", 0.8339, 0.5002, 0.5387], ["Si", 0.9993, 0.8331, 0.5387], ["Si", 0.9996, 0.3331, 0.5384], ["C", 0.1667, 0.5, 0.5251], ["C", 0.3333, 0.8333, 0.5251], ["C", 0.1667, 1.0, 0.5251], ["C", 0.3333, 0.3333, 0.5251], ["C", 0.5, 0.6667, 0.5251], ["C", 0.5, 0.1667, 0.5251], ["C", 0.6667, 0.5, 0.5251], ["C", 0.8333, 0.8333, 0.5251], ["C", 0.6667, 1.0, 0.5251], ["C", 0.8333, 0.3333, 0.5251], ["C", 0.0, 0.6667, 0.5251], ["C", 0.0, 0.1667, 0.5251], ["Si", 0.1667, 0.5, 0.4841], ["Si", 0.3333, 0.8333, 0.4841], ["Si", 0.1667, 1.0, 0.4841], ["Si", 0.3333, 0.3333, 0.4841], ["Si", 0.5, 0.6667, 0.4841], ["Si", 0.5, 0.1667, 0.4841], ["Si", 0.6667, 0.5, 0.4841], ["Si", 0.8333, 0.8333, 0.4841], ["Si", 0.6667, 1.0, 0.4841], ["Si", 0.8333, 0.3333, 0.4841], ["Si", 0.0, 0.6667, 0.4841], ["Si", 0.0, 0.1667, 0.4841], ["C", 0.1667, 0.6667, 0.4704], ["C", 0.3333, 0.0, 0.4704], ["C", 0.1667, 0.1667, 0.4704], ["C", 0.3333, 0.5, 0.4704], ["C", 0.5, 0.8333, 0.4704], ["C", 0.5, 0.3333, 0.4704], ["C", 0.6667, 0.6667, 0.4704], ["C", 0.8333, 0.0, 0.4704], ["C", 0.6667, 0.1667, 0.4704], ["C", 0.8333, 0.5, 0.4704], ["C", 0.0, 0.8333, 0.4704], ["C", 0.0, 0.3333, 0.4704], ["Si", 0.1667, 0.6667, 0.4296], ["Si", 0.3333, 0.0, 0.4296], ["Si", 0.1667, 0.1667, 0.4296], ["Si", 0.3333, 0.5, 0.4296], ["Si", 0.5, 0.8333, 0.4296], ["Si", 0.5, 0.3333, 0.4296], ["Si", 0.6667, 0.6667, 0.4296], ["Si", 0.8333, 0.0, 0.4296], ["Si", 0.6667, 0.1667, 0.4296], ["Si", 0.8333, 0.5, 0.4296], ["Si", 0.0, 0.8333, 0.4296], ["Si", 0.0, 0.3333, 0.4296], ["C", 1.0, 0.5, 0.4161], ["C", 0.1667, 0.8333, 0.4161], ["C", 0.0, 0.0, 0.4161], ["C", 0.1667, 0.3333, 0.4161], ["C", 0.3333, 0.6667, 0.4161], ["C", 0.3333, 0.1667, 0.4161], ["C", 0.5, 0.5, 0.4161], ["C", 0.6667, 0.8333, 0.4161], ["C", 0.5, 1.0, 0.4161], ["C", 0.6667, 0.3333, 0.4161], ["C", 0.8333, 0.6667, 0.4161], ["C", 0.8333, 0.1667, 0.4161], ["Si", 1.0, 0.5, 0.3751], ["Si", 0.1667, 0.8333, 0.3751], ["Si", 0.0, 0.0, 0.3751], ["Si", 0.1667, 0.3333, 0.3751], ["Si", 0.3333, 0.6667, 0.3751], ["Si", 0.3333, 0.1667, 0.3751], ["Si", 0.5, 0.5, 0.3751], ["Si", 0.6667, 0.8333, 0.3751], ["Si", 0.5, 1.0, 0.3751], ["Si", 0.6667, 0.3333, 0.3751], ["Si", 0.8333, 0.6667, 0.3751], ["Si", 0.8333, 0.1667, 0.3751], ["C", 0.1667, 0.6667, 0.3614], ["C", 0.3333, 0.0, 0.3614], ["C", 0.1667, 0.1667, 0.3614], ["C", 0.3333, 0.5, 0.3614], ["C", 0.5, 0.8333, 0.3614], ["C", 0.5, 0.3333, 0.3614], ["C", 0.6667, 0.6667, 0.3614], ["C", 0.8333, 0.0, 0.3614], ["C", 0.6667, 0.1667, 0.3614], ["C", 0.8333, 0.5, 0.3614], ["C", 0.0, 0.8333, 0.3614], ["C", 0.0, 0.3333, 0.3614], ["H", 0.1667, 0.6667, 0.3383], ["H", 0.3333, 0.0, 0.3383], ["H", 0.1667, 0.1667, 0.3383], ["H", 0.3333, 0.5, 0.3383], ["H", 0.5, 0.8333, 0.3383], ["H", 0.5, 0.3333, 0.3383], ["H", 0.6667, 0.6667, 0.3383], ["H", 0.8333, 0.0, 0.3383], ["H", 0.6667, 0.1667, 0.3383], ["H", 0.8333, 0.5, 0.3383], ["H", 0.0, 0.8333, 0.3383], ["H", 0.0, 0.3333, 0.3383], ["Si", 0.9981, 0.4995, 0.0061], ["Si", 0.1654, 0.838, 0.9983], ["Si", 0.9944, 0.0041, 0.9972], ["Si", 0.1693, 0.3358, 0.0003], ["Si", 0.3381, 0.6656, 0.0003], ["Si", 0.3347, 0.1639, 0.9996], ["Si", 0.4988, 0.4986, 0.0013], ["Si", 0.6654, 0.836, 0.0006], ["Si", 0.4966, 0.9944, 0.0017], ["Si", 0.6579, 0.3272, 0.9981], ["Si", 0.8283, 0.6689, 0.9978], ["Si", 0.8263, 0.1623, 0.9995], ["C", 0.167, 0.6679, 0.0119], ["C", 0.3311, 0.998, 0.0145], ["C", 0.1658, 0.1659, 0.012], ["C", 0.3326, 0.4995, 0.0148], ["C", 0.4989, 0.8311, 0.0152], ["C", 0.4978, 0.332, 0.0141], ["C", 0.6655, 0.6676, 0.0134], ["C", 0.8316, 0.0007, 0.0141], ["C", 0.6635, 0.1655, 0.0134], ["C", 0.8296, 0.4995, 0.0114], ["C", 0.9966, 0.8346, 0.0112], ["C", 0.9976, 0.3314, 0.0128], ["Si", 0.1674, 0.6676, 0.0545], ["Si", 0.3327, 1.0, 0.0546], ["Si", 0.1668, 0.1661, 0.0536], ["Si", 0.3338, 0.4999, 0.0549], ["Si", 0.5002, 0.8327, 0.055], ["Si", 0.4991, 0.3323, 0.0544], ["Si", 0.6669, 0.6675, 0.0542], ["Si", 0.8328, 0.9997, 0.0543], ["Si", 0.6655, 0.166, 0.0541], ["Si", 0.8319, 0.4999, 0.0543], ["Si", 0.9991, 0.8344, 0.0532], ["Si", 0.9994, 0.3322, 0.0548], ["C", 0.1667, 0.5, 0.068], ["C", 0.3333, 0.8333, 0.068], ["C", 0.1667, 1.0, 0.068], ["C", 0.3333, 0.3333, 0.068], ["C", 0.5, 0.6667, 0.068], ["C", 0.5, 0.1667, 0.068], ["C", 0.6667, 0.5, 0.068], ["C", 0.8333, 0.8333, 0.068], ["C", 0.6667, 1.0, 0.068], ["C", 0.8333, 0.3333, 0.068], ["C", 0.0, 0.6667, 0.068], ["C", 0.0, 0.1667, 0.068], ["Si", 0.1667, 0.5, 0.109], ["Si", 0.3333, 0.8333, 0.109], ["Si", 0.1667, 1.0, 0.109], ["Si", 0.3333, 0.3333, 0.109], ["Si", 0.5, 0.6667, 0.109], ["Si", 0.5, 0.1667, 0.109], ["Si", 0.6667, 0.5, 0.109], ["Si", 0.8333, 0.8333, 0.109], ["Si", 0.6667, 1.0, 0.109], ["Si", 0.8333, 0.3333, 0.109], ["Si", 0.0, 0.6667, 0.109], ["Si", 0.0, 0.1667, 0.109], ["C", 0.1667, 0.6667, 0.1226], ["C", 0.3333, 0.0, 0.1226], ["C", 0.1667, 0.1667, 0.1226], ["C", 0.3333, 0.5, 0.1226], ["C", 0.5, 0.8333, 0.1226], ["C", 0.5, 0.3333, 0.1226], ["C", 0.6667, 0.6667, 0.1226], ["C", 0.8333, 0.0, 0.1226], ["C", 0.6667, 0.1667, 0.1226], ["C", 0.8333, 0.5, 0.1226], ["C", 0.0, 0.8333, 0.1226], ["C", 0.0, 0.3333, 0.1226], ["Si", 0.1667, 0.6667, 0.1635], ["Si", 0.3333, 0.0, 0.1635], ["Si", 0.1667, 0.1667, 0.1635], ["Si", 0.3333, 0.5, 0.1635], ["Si", 0.5, 0.8333, 0.1635], ["Si", 0.5, 0.3333, 0.1635], ["Si", 0.6667, 0.6667, 0.1635], ["Si", 0.8333, 0.0, 0.1635], ["Si", 0.6667, 0.1667, 0.1635], ["Si", 0.8333, 0.5, 0.1635], ["Si", 0.0, 0.8333, 0.1635], ["Si", 0.0, 0.3333, 0.1635], ["C", 1.0, 0.5, 0.177], ["C", 0.1667, 0.8333, 0.177], ["C", 0.0, 0.0, 0.177], ["C", 0.1667, 0.3333, 0.177], ["C", 0.3333, 0.6667, 0.177], ["C", 0.3333, 0.1667, 0.177], ["C", 0.5, 0.5, 0.177], ["C", 0.6667, 0.8333, 0.177], ["C", 0.5, 1.0, 0.177], ["C", 0.6667, 0.3333, 0.177], ["C", 0.8333, 0.6667, 0.177], ["C", 0.8333, 0.1667, 0.177], ["Si", 1.0, 0.5, 0.218], ["Si", 0.1667, 0.8333, 0.218], ["Si", 0.0, 0.0, 0.218], ["Si", 0.1667, 0.3333, 0.218], ["Si", 0.3333, 0.6667, 0.218], ["Si", 0.3333, 0.1667, 0.218], ["Si", 0.5, 0.5, 0.218], ["Si", 0.6667, 0.8333, 0.218], ["Si", 0.5, 1.0, 0.218], ["Si", 0.6667, 0.3333, 0.218], ["Si", 0.8333, 0.6667, 0.218], ["Si", 0.8333, 0.1667, 0.218], ["C", 0.1667, 0.6667, 0.2316], ["C", 0.3333, 0.0, 0.2316], ["C", 0.1667, 0.1667, 0.2316], ["C", 0.3333, 0.5, 0.2316], ["C", 0.5, 0.8333, 0.2316], ["C", 0.5, 0.3333, 0.2316], ["C", 0.6667, 0.6667, 0.2316], ["C", 0.8333, 0.0, 0.2316], ["C", 0.6667, 0.1667, 0.2316], ["C", 0.8333, 0.5, 0.2316], ["C", 0.0, 0.8333, 0.2316], ["C", 0.0, 0.3333, 0.2316], ["H", 0.1667, 0.6667, 0.2548], ["H", 0.3333, 0.0, 0.2548], ["H", 0.1667, 0.1667, 0.2548], ["H", 0.3333, 0.5, 0.2548], ["H", 0.5, 0.8333, 0.2548], ["H", 0.5, 0.3333, 0.2548], ["H", 0.6667, 0.6667, 0.2548], ["H", 0.8333, 0.0, 0.2548], ["H", 0.6667, 0.1667, 0.2548], ["H", 0.8333, 0.5, 0.2548], ["H", 0.0, 0.8333, 0.2548], ["H", 0.0, 0.3333, 0.2548], ["O", 0.5191, 0.6604, 0.9231], ["Al", 0.63, 0.2785, 0.6931], ["Nb", 0.9046, 0.6012, 0.8653], ["O", 0.1831, 0.3587, 0.9653], ["Nb", 0.2564, 0.6685, 0.8852], ["O", 0.0081, 0.6887, 0.7271], ["Al", 0.0761, 0.4375, 0.8297], ["O", 0.186, 0.184, 0.6698], ["O", 0.5057, 0.3255, 0.6754], ["O", 0.0955, 0.9703, 0.7279], ["O", 0.2114, 0.5374, 0.8554], ["O", 0.0021, 0.8905, 0.6766], ["O", 0.5006, 0.6242, 0.7288], ["Al", 0.9526, 0.803, 0.7463], ["O", 0.2641, 0.7772, 0.7357], ["O", 0.8625, 0.2706, 0.7497], ["O", 0.6702, 0.3541, 0.6277], ["O", 0.1716, 0.1363, 0.8339], ["Al", 0.4997, 0.2918, 0.9384], ["O", 0.1803, 0.8542, 0.9637], ["O", 0.9251, 0.2625, 0.8425], ["Nb", 0.3196, 0.8907, 0.7724], ["O", 0.3589, 0.0621, 0.7541], ["Al", 0.4995, 0.8204, 0.9437], ["O", 0.1007, 0.6984, 0.8828], ["O", 0.6247, 0.4268, 0.7831], ["O", 0.0071, 0.1509, 0.7243], ["O", 0.8157, 0.6608, 0.8907], ["O", 0.6304, 0.2817, 0.7312], ["Nb", 0.334, 0.4707, 0.938], ["O", 0.6494, 0.1356, 0.679], ["O", 0.6637, 0.6341, 0.6795], ["Al", 0.6793, 0.5956, 0.7993], ["O", 0.1675, 0.6814, 0.7856], ["O", 0.5674, 0.6635, 0.8044], ["O", 0.3136, 0.4899, 0.6794], ["O", 0.162, 0.849, 0.6278], ["O", 0.3551, 0.3288, 0.9222], ["O", 0.2736, 0.9581, 0.6842], ["Al", 0.095, 0.6054, 0.7496], ["O", 0.0196, 0.0275, 0.6273], ["O", 0.8658, 0.0366, 0.6772], ["Al", 0.1144, 0.2024, 0.8058], ["O", 0.0951, 0.8576, 0.7773], ["O", 0.4267, 0.8274, 0.8686], ["O", 0.6285, 0.9677, 0.9193], ["O", 0.9077, 0.174, 0.9052], ["O", 0.8229, 0.1567, 0.9645], ["O", 0.033, 0.3481, 0.6735], ["Nb", 0.6523, 0.9865, 0.6585], ["O", 0.846, 0.1611, 0.6289], ["Nb", 0.0096, 0.1862, 0.6543], ["Nb", 0.1675, 0.9834, 0.6553], ["Nb", 0.018, 0.256, 0.756], ["O", 0.69, 0.9638, 0.8264], ["Nb", 0.3236, 0.4741, 0.7189], ["O", 0.3563, 0.8382, 0.9209], ["O", 0.4865, 0.4701, 0.6302], ["O", 0.3191, 0.6545, 0.6286], ["O", 0.6402, 0.3212, 0.9639], ["O", 0.9169, 0.5119, 0.7705], ["O", 0.6744, 0.8596, 0.6291], ["O", 0.4955, 0.4942, 0.966], ["Al", 0.7983, 0.137, 0.8152], ["O", 0.7811, 0.4482, 0.6816], ["O", 0.4608, 0.1189, 0.9204], ["O", 0.6636, 0.1405, 0.8736], ["Nb", 0.7, 0.6509, 0.9279], ["Al", 0.2423, 0.1292, 0.7444], ["O", 0.3332, 0.021, 0.8718], ["Nb", 0.6947, 0.5112, 0.656], ["Al", 0.852, 0.2527, 0.878], ["Nb", 0.1681, 0.5397, 0.6555], ["O", 0.928, 0.128, 0.7913], ["O", 0.1738, 0.186, 0.7722], ["Al", 0.9578, 0.9821, 0.7052], ["O", 0.48, 0.9651, 0.9668], ["O", 0.2282, 0.5275, 0.9133], ["Al", 0.3656, 0.3157, 0.653], ["O", 0.0225, 0.5094, 0.6281], ["O", 0.7066, 0.2128, 0.7967], ["O", 0.135, 0.3768, 0.8007], ["O", 0.325, 0.1641, 0.6285], ["O", 0.1652, 0.6647, 0.6814], ["O", 0.8092, 0.6664, 0.9624], ["O", 0.5866, 0.8487, 0.6873], ["Nb", 0.8351, 0.0317, 0.9342], ["O", 0.8272, 0.6538, 0.6287], ["O", 0.8174, 0.8316, 0.7246], ["Nb", 0.9851, 0.683, 0.8007], ["Nb", 0.2222, 0.9935, 0.8402], ["O", 0.4758, 0.8674, 0.7819], ["Al", 0.1691, 0.8016, 0.7059], ["Nb", 0.5014, 0.0047, 0.8918], ["O", 0.8645, 0.4253, 0.8803], ["Nb", 0.7198, 0.3373, 0.7671], ["O", 0.5159, 0.9908, 0.6301], ["O", 0.361, 0.6658, 0.9653], ["O", 0.1555, 0.4701, 0.7402], ["O", 0.8366, 0.7073, 0.7774], ["O", 0.3526, 0.1508, 0.9645], ["O", 0.6255, 0.4601, 0.9191], ["Al", 0.6473, 0.7408, 0.7056], ["O", 0.9755, 0.0204, 0.9626], ["O", 0.0501, 0.81, 0.8372], ["O", 0.6608, 0.8483, 0.9651], ["O", 0.8137, 0.8623, 0.9177], ["Al", 0.343, 0.9795, 0.9465], ["O", 0.7974, 0.6002, 0.8281], ["O", 0.3203, 0.3042, 0.7259], ["Al", 0.5718, 0.823, 0.8065], ["O", 0.1699, 0.3414, 0.6274], ["O", 0.9958, 0.5457, 0.8284], ["O", 0.3321, 0.982, 0.8116]]}, "definitions": "The barrier for holes is the channel's valence edge less the insulator's, and that for electrons is the insulator's conduction edge less the channel's. By our own rule, the glass's valence edge passes over one filled level for every 20 anions, which in oxides usually puts it 0.2 to 0.7 eV under the highest, and with nitrogen can put it further. Its conduction edge passes over up to as many empty levels that are spread over fewer than ten atoms.", "run_times": ["r²SCAN and HSE06 on the channel's crystal (8 atoms): 8 s on 16 vCPUs (Intel Xeon).", "melt, quench and vibrations of the glass with PET-MAD, 6 runs (108 atoms): 1,263 to 2,820 s each on 4 vCPUs (AMD EPYC, Intel Xeon).", "r²SCAN relaxation of the glass in the DFT code, 6 runs (108 atoms): 169 to 514 s each on 16 vCPUs (AMD EPYC, Intel Xeon).", "levels of the glass in the DFT code, once with HSE06 and twice with dielectric-dependent PBE0, 6 runs (108 atoms): 266 to 486 s each on 16 vCPUs (AMD EPYC, Intel Xeon).", "melt and quench of the insulator on the channel with PET-MAD, 10 runs (282 atoms): 1,141 to 1,993 s each on 16 vCPUs (AMD EPYC).", "r²SCAN relaxation of the stack in the DFT code, 10 runs (378 atoms): 244 to 596 s each on 16 vCPUs (AMD EPYC, Intel Xeon)."]}